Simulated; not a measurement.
{"formula": "GaRuO4", "space_group": "P2_1/c", "property": "surface energy and band edges", "of": {"face": "(1 1 -1)", "termination": "O, with GaRuO2 at 1.25 Å beneath it as cut"}, "method": {"name": "r²SCAN on a slab", "program": "dft", "known_error": "Magnets with a gap are untested, and on ten faces of other crystals ionisation energies were on average 0.8 eV too low in r²SCAN and 0.4 eV off in HSE06, and up to 1.7 and 1.1 too low."}, "notes": ["The slab was started in the crystal's magnetic order, and no other was tried at the face.", "The band edges given are the crystal's own.", "The surface stress is rough: in our test on one face of a metal, it went from 0.8 to 1.9 N/m with the mesh and the thickness.", "The moments are sizes, for each element's outermost atoms, however deep those lie. Each is within a sphere whose radius is about 0.4 of its atom's shortest bond, so a change in that bond at the face changes the value by that alone.", "The cut breaks 5.2 Ga–O (1.97 Å) and 5.2 Ru–O (1.95 Å) bonds per nm², for the two new faces together.", "The slab's atoms weren't shaken in DFT, so any distortion that orders the orbitals at the face may have been missed. In our tests with a U on six faces whose ions have a choice of orbitals, shaking lowered two surface energies, by 12 and 23%.", "The slab is bare and stoichiometric. A learned potential (PET-OMat) chose its cut and starting positions, from which r²SCAN relaxed it, with its middle held. A reconstruction may have been missed.", "The remaining notes are on the crystal's structure and ground state.", "r²SCAN can choose the wrong magnetic order, or give one to a crystal that really has none."], "caution": "Some of these results are doubtful; see the notes after them.", "structure": {"cell": {"a": 5.458, "b": 4.537, "c": 5.451, "beta": 113.34}, "sites": [["Ga", "2a", 0, 0, 0], ["Ru", "2d", 0.5, 0, 0.5], ["O", "4e", 0.1587, 0.1931, 0.3536], ["O", "4e", 0.3501, 0.7016, 0.6594]], "relaxed_in": "r²SCAN", "starting_structure": "a calculated one from the Alexandria database", "slab": {"atoms": 144, "thickness_A": 19.3, "surface_cell": {"a": 7.09, "b": 11.06, "gamma": 100.6}}}, "values": {"surface_energy_J_per_m2": 1.05, "ionisation_energy_eV": 6.9, "electron_affinity_eV": 6.43, "work_function_eV": 6.67, "gap_at_face_eV": 0.0, "tensile_surface_stress_averaged_over_directions_N_per_m": 1.4, "outer_atoms_move_out_from_slab_middle_A": {"O": 0.0}, "moment_within_spheres_of_topmost_atoms_μB": {"Ru": 1.11}, "their_moment_within_spheres_in_the_crystal_μB": {"Ru": 1.4}}, "ground_state": {"method": "r²SCAN", "program": "dft", "energy_above_hull_meV_per_atom": 5, "magnetic_order": "antiferromagnetic"}, "notes_on_the_results": {"notes": ["The slab has next to no gap. That may be because its faces have states of their own, but also because its d or f electrons have filled other orbitals than in the crystal, so all its values are doubtful.", "A calculation of the band edges in HSE06 failed.", "The remaining notes are on the crystal's structure and ground state.", "Without a U, the gap in r²SCAN of a compound with moments on an open d shell can be several times too narrow.", "The ground state leaves out spin–orbit coupling, which is strong on Ru, and can change or remove the moments, and with them the order and any gap."]}, "run_times": {"this_property": ["The learned potential PET-OMat, first guess at the structure, which DFT may not use (24 atoms): 11 s on 4 vCPUs (AMD EPYC).", "The learned potential PET-OMat, screening and relaxations of candidate slabs, 4 runs: from 93 s (at most 96 atoms, 1 face) to 6.0 min (at most 96 atoms, 10 faces) on 16 vCPUs, summing to 13 min.", "r²SCAN relaxation in a fixed cell, 6 runs (spin-polarised, cell with vacuum): from 2.3 min (72 atoms, 15 k-points, 7 steps) to 5.6 min (144 atoms, 8 k-points, 6 steps) on 16 vCPUs (AMD EPYC), summing to 23 min.", "r²SCAN relaxation in a fixed cell (144 atoms, 24 k-points, spin-polarised, cell with vacuum, 9 steps): 10 min on 32 vCPUs (AMD EPYC).", "r²SCAN single point, 13 runs (spin-polarised): from 17 s (24 atoms, 147 k-points) to 11 min (144 atoms, 40 k-points, cell with vacuum) on 16 vCPUs (AMD EPYC), summing to 34 min.", "r²SCAN single point with band energies, 4 runs (spin-polarised): from 14 s (24 atoms, 105 k-points, bands at 1 k-point) to 15 min (144 atoms, 40 k-points, bands at 17 k-points, cell with vacuum) on 16 vCPUs (AMD EPYC), summing to 27 min.", "r²SCAN single point with band energies (24 atoms, 32 k-points, bands at 1 k-point, spin-polarised): 19 s on 4 vCPUs (AMD EPYC).", "HSE06 single point with band energies (24 atoms, 32 k-points, bands at 6 k-points, spin-polarised): 1.7 min on 16 vCPUs (AMD EPYC).", "HSE06 single point, with its SCF unconverged, 2 runs (spin-polarised, cell with vacuum): 10 min (72 atoms, 8 k-points) and 18 min (96 atoms, 6 k-points) on 32 vCPUs (AMD EPYC).", "HSE06 single point, with its SCF unconverged (72 atoms, 8 k-points, spin-polarised, cell with vacuum): 19 min on 16 vCPUs (AMD EPYC).", "HSE06 single point, unfinished (96 atoms, 6 k-points, spin-polarised, cell with vacuum): 13 h on 32 vCPUs (AMD EPYC).", "HSE06 single point, unfinished (72 atoms, 8 k-points, spin-polarised, cell with vacuum): 20 h on 16 vCPUs (AMD EPYC).", "HSE06 single point (72 atoms, 8 k-points, spin-polarised, cell with vacuum): 2.4 h on 32 vCPUs (AMD EPYC).", "Together these used 848 vCPU-hours.", "These runs were for 3 cuts of its faces together."]}}